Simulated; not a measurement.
{"formula": "TlAgCuBr3", "space_group": "P2_1/m", "property": "orbital make-up of the electronic states", "method": {"name": "r²SCAN+rVV10, with Löwdin's projections of the states", "program": "our DFT code", "known_error": "In our tests on 61 crystals, our DFT code and VASP agreed within 0.05 eV on a centre and 1 point on a share nine times in ten, but another choice of orbitals often changes a share by 10 to 60% of itself, and typically moves a centre by 0.1 eV, or by 0.3 for an early metal's d and 0.7 for a metal's p."}, "notes": ["Our DFT code projects the states on free atoms' orbitals, made orthogonal by Löwdin's method, and our own script averages over energy, so counts and shares are approximate.", "A shell's centre is the mean energy of the middle 80% of its filled states, over all its element's atoms, and its marks are the means around their 10% and 90% points. Its count includes its share of the bonds, so a formally empty shell has one too.", "Energies are from the valence-band top, and states are counted down to −12 eV, or −17 for Tl 6s, Tl 6p and Br 4p. A shell may have gaps between its marks, so its centre is a mean and needn't be a level. Weight in a distant band can pull a mark far out, and the centre too.", "The shares of the highest filled and the lowest empty state are means over any states that are degenerate with them. Those within 0.3 eV can differ, since a flatter band nearby can outweigh that state.", "These states are calculated without spin–orbit coupling, which would split Br 4p and Tl 6p.", "The remaining notes are on the crystal's structure and ground state.", "r²SCAN binds monovalent Cu in halides too weakly against divalent Cu and the metal, by 0.3 to 0.5 eV for each Cu atom in our tests against measurement. So it makes the real CuCl, CuBr and CuI unstable, and halides with less Cu too stable.", "r²SCAN+rVV10 puts Cu's and Ag's filled d levels too high, so such a compound's gap is typically 1 to 2 eV too narrow, and can close.", "With spin–orbit coupling a gap in r²SCAN+rVV10 is usually too narrow, so it needn't be nearer the real one than the gap without."], "caution": "Some of these results are doubtful; see the notes after them.", "structure": {"cell": {"a": 8.907, "b": 4.064, "c": 9.215, "beta": 104.71}, "sites": [["Tl", "2e", 0.1881, 0.25, 0.2283], ["Ag", "2e", 0.6439, 0.25, 0.1167], ["Cu", "2e", 0.0632, 0.25, 0.5805], ["Br", "2e", 0.1202, 0.25, 0.8584], ["Br", "2e", 0.5424, 0.25, 0.8065], ["Br", "2e", 0.7854, 0.25, 0.4649]], "relaxed_in": "r²SCAN+rVV10", "starting_structure": "a calculated one from the Alexandria database"}, "values": {"filled_shells": {"Tl 6s": {"electrons_per_atom": 1.9, "centre_eV": -4.49, "lower_mark_eV": -6.0, "upper_mark_eV": -1.5}, "Tl 6p": {"electrons_per_atom": 0.9, "centre_eV": null, "lower_mark_eV": null, "upper_mark_eV": -1.0}, "Ag 4d": {"electrons_per_atom": 9.9, "centre_eV": -2.64, "lower_mark_eV": -3.9, "upper_mark_eV": -1.2}, "Cu 3d": {"electrons_per_atom": 9.8, "centre_eV": -1.09, "lower_mark_eV": -3.0, "upper_mark_eV": -0.3}, "Br 4p": {"electrons_per_atom": 5.5, "centre_eV": -3.16, "lower_mark_eV": -5.0, "upper_mark_eV": -0.8}}, "shares_within_0.3_eV_of_the_valence_band_top_percent": {"Cu 3d": 67, "Br 4p": 28, "Ag 4d": 2, "Tl 6s": 1, "Tl 6p": 1, "the rest": 1}, "shares_within_0.3_eV_of_the_conduction_band_bottom_percent": {"Tl 6p": 38, "Br 4p": 17, "Cu 3d": 2, "Tl 6s": 1, "the rest": 41}, "shares_of_the_highest_filled_state_percent": {"Cu 3d": 68, "Br 4p": 31}, "shares_of_the_lowest_empty_state_percent": {"Tl 6p": 39, "Br 4p": 15, "Cu 3d": 3, "the rest": 42}}, "ground_state": {"method": "r²SCAN+rVV10", "program": "our DFT code", "energy_above_hull_meV_per_atom": 29, "magnetic_order": "none"}, "notes_on_the_results": {"notes": ["Part of Tl 6p lies far down, among the s bands, which pull its lower mark down to −15.3 eV, and can pull its centre too, which comes out at −5.24 eV, so neither is given as a value.", "The rest of the states lies in shells that aren't named, such as most elements' outer s, or in no orbital, as between the atoms. At the conduction-band bottom it is so large that the named shells are a poor description. Most metals' empty p shells aren't projected on, so their neighbours' counts and shares take in part of that weight."]}, "run_times": {"this_property": ["Our DFT code, r²SCAN+rVV10 single point with density of states (12 atoms, 54 k-points, 686-point k-mesh for the density of states): 57 s on 16 vCPUs (Intel Xeon)."]}}